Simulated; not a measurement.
{"formula": "HgCd4S5", "space_group": "R3m", "property": "piezoelectric response", "method": {"name": "r²SCAN+rVV10, from the Berry phases and stresses of strained cells, the Born charges and the vibrations at Γ, at 0 K, with the response to a field in r²SCAN", "program": "dft", "known_error": "In our tests of r²SCAN on three crystals like wurtzite, d₃₃ was 2 to 20% from the measured one, and a soft crystal's coefficients, or those whose electrons' and atoms' parts largely cancel, can be much further off."}, "notes": ["The coefficients are the independent ones of one domain, in Voigt's notation, with x along a and y in the plane of a and b. e is for a held strain, and d for a free crystal.", "The values leave out spin–orbit coupling.", "The remaining notes are on the crystal's structure and ground state.", "Without spin–orbit coupling, a narrow gap in r²SCAN+rVV10 of a compound of Sb, Te, Hg or Tl can be too wide as well as too narrow."], "structure": {"cell": {"a": 4.145, "c": 50.699}, "sites": [["Hg", "3a", 0, 0, 0], ["Cd", "3a", 0, 0, 0.1997], ["Cd", "3a", 0, 0, 0.3999], ["Cd", "3a", 0, 0, 0.5994], ["Cd", "3a", 0, 0, 0.7998], ["S", "3a", 0, 0, 0.0503], ["S", "3a", 0, 0, 0.2497], ["S", "3a", 0, 0, 0.45], ["S", "3a", 0, 0, 0.6494], ["S", "3a", 0, 0, 0.8498]], "relaxed_in": "r²SCAN+rVV10", "starting_structure": "a calculated one from the Alexandria database"}, "values": {"largest_longitudinal_e_C_per_m2": 0.49, "largest_longitudinal_d_pC_per_N": 10.5, "largest_shear_d_pC_per_N": 18.4, "size_of_hydrostatic_d_pC_per_N": 0.1, "largest_longitudinal_g_mV_m_per_N": 98.1, "largest_thickness_coupling_k2_percent": 2.5, "largest_shear_thickness_coupling_k2_percent": 7.3, "largest_clamped_film_e31f_C_per_m2": 0.51, "largest_harvesting_figure_GPa": 2.5, "e_C_per_m2": {"e15": -0.24, "e22": -0.36, "e31": -0.22, "e33": 0.45}, "d_pC_per_N": {"d15": -10.0, "d22": -7.7, "d31": -4.7, "d33": 9.4}, "elastic_constants_GPa": {"C11": 89.5, "C12": 52.8, "C13": 47.1, "C33": 94.1, "C44": 13.1, "C14": -7.3}}, "ground_state": {"method": "r²SCAN+rVV10", "program": "dft", "energy_above_hull_meV_per_atom": 12, "magnetic_order": "none"}, "notes_on_the_results": {"notes": ["The longitudinal e is largest in size along (x, y, z) = (0.00, 0.94, 0.33), at −0.49 C/m². Of that, +0.78 comes from the electrons with the atoms held, and −1.27 from the atoms' shifts.", "A plate's most nearly longitudinal thickness vibration has a coupling k² of up to 2.5%, with the plate's normal along (x, y, z) = (0.00, 0.94, 0.34). Along it, the static permittivity with the cell held is 11.2, and the stiffness against stretching is 94 GPa. A shear thickness vibration's k² is up to 7.3%, with the normal along a.", "In a film that its substrate holds in the plane, the transverse coefficient e₃₁,f, which is the charge on its faces for a stretch in the plane, is up to 0.51 C/m² in size, with the film's normal along (x, y, z) = (0.00, 0.94, 0.35). The harvesting figure e₃₁,f²/ε is up to 2.5 GPa, with the normal along (x, y, z) = (0.00, 0.94, 0.35), where the film's relative permittivity is 11.5.", "In size, the largest longitudinal d is 10.5 pC/N, along (x, y, z) = (0.00, 0.95, 0.33). The largest voltage coefficient g of a plate with electrodes on its faces, which is d over the free crystal's permittivity, both along its normal, is 98.1 mV m/N, along c. The largest shear coefficient of any cut is 18.4 pC/N in size, with the field along a, and the shear in a plane that contains the field. The hydrostatic coefficient, which is the polarisation that an equal pressure on all sides gives, is 0.1 pC/N in size. For a field along the polar axis, in whichever sense gives the larger result, the least of the three principal strain coefficients is −4.7 pC/N."]}, "run_times": {"this_property": ["r²SCAN+rVV10 finite-difference Γ-point phonons with their ground state (10 atoms, 121 k-points): 11 min on 16 vCPUs (Intel Xeon).", "r²SCAN DFPT permittivity and Born charges with their ground state (10 atoms, 121 k-points, 864-point k-mesh for the field's response in a reduced basis): 11 min on 16 vCPUs (Intel Xeon).", "r²SCAN+rVV10 single point with Berry-phase polarisation, 5 runs (10 atoms, 11×11×11 k-mesh): 69 s to 4.1 min each on 16 vCPUs, summing to 17 min.", "Together these used 10 vCPU-hours."]}}